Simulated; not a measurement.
{"formula": "Cu2In2Se3S", "space_group": "C2", "property": "refractive index and optical absorption", "method": {"name": "r²SCAN by independent particles, moved to HSE06's gap, without excitons, local fields, phonons or spin–orbit coupling", "program": "dft"}, "notes": ["Optical spectrum by independent particles, in the DFT code with r²SCAN, without excitons, local fields, phonons or spin–orbit coupling. Every transition is moved up by 0.74 eV, which makes the least direct gap 0.88 eV, as in HSE06. That is also its band gap.", "The remaining notes are on the crystal's structure and ground state.", "r²SCAN puts Cu's and Ag's filled d levels too high, so such a compound's gap is typically 0.6 to 1.1 eV too narrow, and can close."], "caution": "Some of these results are doubtful; see the notes after them.", "values": {"refractive_index_at_589_nm": null, "onset_of_direct_absorption_at_1_per_μm_eV": null}, "structure": {"cell": {"a": 12.877, "b": 5.727, "c": 5.735, "beta": 116.41}, "sites": [["Cu", "4c", 0.1179, 0, 0.8516], ["In", "4c", 0.1237, 0.4809, 0.3778], ["Se", "2a", 0, 0.7673, 0], ["Se", "4c", 0.2502, 0.2363, 0.2174], ["S", "2b", 0, 0.215, 0.5]], "relaxed_in": "r²SCAN", "starting_structure": "a calculated one, made by putting other elements into a structure from the Materials Project or the Crystallography Open Database and relaxing it with the learned potential PET-OMat"}, "ground_state": {"method": "r²SCAN", "program": "dft", "energy_above_hull_meV_per_atom": 2, "magnetic_order": "none"}, "notes_on_the_results": {"notes": ["The unshifted direct gap is under 0.15 eV. The dipoles grow as one over that gap, and a shift doesn't shrink them, so the absorption near the edge can be far too high. So none of the figures in these notes is given as a value.", "The transition across r²SCAN's least direct gap, at Γ, is allowed: its Kane energy 2|p|²/m is 3.0 eV, as a mean over polarisations. That is summed over the 2 transitions within about 0.03 eV of the lowest. Another strong one lies only 0.06 eV higher, and isn't counted.", "Averaged over polarisations, absorption reaches 1 per μm (10⁴ cm⁻¹) at 0.91 eV, which is 0.02 eV above the band gap of 0.88 eV, and 10 per μm at 2.07 eV. At 589 nm (2.10 eV) it is 10 per μm.", "The polarisations' onsets lie close together: their spread, from where one reaches 1 per μm to where all do, is 0.05 eV.", "Up to 8 eV, the mean ε₂ has peaks of 7.2 at 2.7 eV and 8.6 at 5.8 eV.", "With the ions held, the mean permittivity is 8.92 in the static limit, for a long-wave index of 2.99 and a birefringence of 0.068. At 589 nm the mean refractive index is 3.10 (3.05 at 14° from a, 3.11 along b and 3.13 at 13° from c), with a birefringence of 0.072. That photon's energy lies above the direct gap, so the index there is the real part of a complex one, and can change fast with the wavelength. The mean index rises by 0.3383 from 656 to 486 nm, for an Abbe number of 6.2, which doesn't count, since the crystal absorbs at or near those wavelengths.", "Sunlight (AM1.5G) offers 52.1 mA/cm² above the band gap of 0.88 eV, of which a film 500 nm thick on a mirror, with no reflection at its front, absorbs 51.6. With only the radiative loss of a perfect absorber with that gap, the film's efficiency would be 28.4%.", "The shift exceeds the gap that it corrects, so the strength of the absorption near the edge is uncertain."], "on_the_method": {"known_error": "Our tests don't cover a spectrum that fails its checks."}}, "run_times": {"this_property": ["HSE06 single point, 2 runs (8 atoms, 75 k-points): 49 to 77 s each on 16 vCPUs (Intel Xeon).", "HSE06 single point with band energies (8 atoms, 75 k-points, bands at 5 k-points): 2.1 min on 16 vCPUs (Intel Xeon).", "r²SCAN single point with independent-particle optics, 2 runs (8 atoms, 200 k-points): 53 s (1 k-point for the optics, 11 empty bands) and 19 min (36 empty bands) on 4 vCPUs (Intel Xeon).", "Together these used 2.5 vCPU-hours."]}}